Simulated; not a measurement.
{"formula": "V2P4S13", "space_group": "P-1", "property": "surface energy and band edges", "of": {"face": "(1 0 -1)", "termination": "7 S, with 2 S at 0.19 Å beneath it as cut"}, "method": {"name": "r²SCAN+rVV10 on a slab, with HSE06 for the band edges that are marked so", "program": "dft", "known_error": "Magnets with a gap are untested, and on ten faces of other crystals ionisation energies were on average 0.8 eV too low in r²SCAN and 0.4 eV off in HSE06, and up to 1.7 and 1.1 too low."}, "notes": ["The slab was started in the crystal's magnetic order, and no other was tried at the face.", "Layers, chains or molecules can stay where the learned potential left them, with forces under the limit, so the outer atoms' moves are unsure.", "The moments are sizes, for each element's outermost atoms, however deep those lie. Each is within a sphere whose radius is about 0.4 of its atom's shortest bond, so a change in that bond at the face changes the value by that alone.", "The cut breaks no bond between nearest neighbours.", "The slab's atoms weren't shaken in DFT, so any distortion that orders the orbitals at the face may have been missed. In our tests with a U on six faces whose ions have a choice of orbitals, shaking lowered two surface energies, by 12 and 23%.", "The slab is bare and stoichiometric. A learned potential (PET-OMat) chose its cut and starting positions, from which r²SCAN+rVV10 relaxed it, with its middle held. A reconstruction may have been missed.", "The remaining notes are on the crystal's structure and ground state.", "Without a U, the gap in r²SCAN+rVV10 of a compound with moments on an open d shell can be several times too narrow.", "r²SCAN+rVV10 can choose the wrong magnetic order, or give one to a crystal that really has none."], "values": {"surface_energy_J_per_m2": 0.1, "cleavage_energy_meV_per_A2": 13.0, "ionisation_energy_eV": 5.76, "electron_affinity_eV": 4.95, "ionisation_energy_hse06_eV": 6.69, "electron_affinity_hse06_eV": 4.31, "gap_at_face_eV": 0.81, "tensile_surface_stress_averaged_over_directions_N_per_m": 0.0, "outer_atoms_move_out_from_slab_middle_A": {"S": {"least": -0.06, "greatest": 0.09}}, "moment_within_spheres_of_topmost_atoms_μB": {"V": 1.71}, "their_moment_within_spheres_in_the_crystal_μB": {"V": 1.71}}, "structure": {"cell": {"a": 9.112, "b": 9.717, "c": 11.637, "alpha": 72.34, "beta": 69.34, "gamma": 69.78}, "sites": [["V", "2i", 0.1021, 0.0034, 0.1122], ["V", "2i", 0.3953, 0.4976, 0.3889], ["P", "2i", 0.0027, 0.257, 0.8937], ["P", "2i", 0.2594, 0.4286, 0.2228], ["P", "2i", 0.2761, 0.0659, 0.2523], ["P", "2i", 0.3744, 0.7677, 0.4789], ["S", "2i", 0.0263, 0.1788, 0.7432], ["S", "2i", 0.0363, 0.1344, 0.2849], ["S", "2i", 0.0747, 0.5069, 0.1284], ["S", "2i", 0.1547, 0.8464, 0.9587], ["S", "2i", 0.1739, 0.3904, 0.408], ["S", "2i", 0.1962, 0.7069, 0.456], ["S", "2i", 0.2062, 0.2066, 0.9434], ["S", "2i", 0.3591, 0.999, 0.4155], ["S", "2i", 0.3679, 0.9133, 0.1431], ["S", "2i", 0.3809, 0.7335, 0.6552], ["S", "2i", 0.4006, 0.2339, 0.1472], ["S", "2i", 0.4164, 0.5551, 0.1672], ["S", "2i", 0.4126, 0.3674, 0.612]], "relaxed_in": "r²SCAN+rVV10", "starting_structure": "a measured one from the Crystallography Open Database", "slab": {"atoms": 114, "thickness_A": 17.3, "surface_cell": {"a": 9.72, "b": 16.06, "gamma": 100.9}}}, "ground_state": {"method": "r²SCAN+rVV10", "program": "dft", "energy_above_hull_meV_per_atom": 0, "magnetic_order": "ferrimagnetic"}, "notes_on_the_results": {"notes": ["The remaining notes are on the crystal's structure and ground state.", "Its opposed V moments are equal, as in an antiferromagnet, and it counts as ferrimagnetic only because no symmetry relates their sites."]}, "run_times": {"this_property": ["The learned potential PET-OMat, first guess at the structure, which DFT may not use (38 atoms): 18 s on 4 vCPUs (Intel Xeon).", "The learned potential PET-OMat, screening and relaxations of candidate slabs, 4 runs: from 87 s (at most 96 atoms, 1 face) to 11 min (at most 200 atoms, 6 faces) on 16 vCPUs (AMD EPYC), summing to 19 min.", "r²SCAN+rVV10 relaxation in a fixed cell, 10 runs (spin-polarised, cell with vacuum): from 2.2 min (114 atoms, 6 k-points, 2 steps) to 4.2 min (114 atoms, 9 k-points, 6 steps) on 16 vCPUs (AMD EPYC), summing to 34 min.", "r²SCAN+rVV10 single point, 18 runs (spin-polarised): from 32 s (76 atoms, 2 k-points, cell with vacuum) to 3.6 min (114 atoms, 12 k-points, cell with vacuum) on 16 vCPUs (AMD EPYC), summing to 34 min.", "r²SCAN+rVV10 single point with band energies, 7 runs (spin-polarised): from 17 s (38 atoms, 12 k-points, bands at 1 k-point) to 8.2 min (114 atoms, 12 k-points, bands at 14 k-points, cell with vacuum) on 16 vCPUs (AMD EPYC), summing to 33 min.", "HSE06 single point with band energies (38 atoms, 8 k-points, bands at 1 k-point, spin-polarised): 67 s on 32 vCPUs (AMD EPYC).", "HSE06 single point, 4 runs (76 atoms, spin-polarised, cell with vacuum): from 54 min (2 k-points) to 3.6 h (4 k-points) on 32 vCPUs (AMD EPYC), summing to 8.0 h.", "HSE06 single point, unfinished (76 atoms, 4 k-points, spin-polarised, cell with vacuum): 5.0 h on 32 vCPUs (AMD EPYC).", "Together these used 448 vCPU-hours.", "These runs were for 5 cuts of its faces together."]}}